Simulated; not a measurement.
{"formula": "SbSI", "space_group": "Pnma", "property": "the elastic constants, and the bulk, shear and Young's moduli, in HSE06+D3", "method": {"name": "small strains in HSE06, starting from the crystal as relaxed in HSE06+D3", "program": "dft", "run_in": "HSE06+D3", "as_run": ["The DFT code strained the relaxed crystal in HSE06+D3. Its stresses are corrected for a coarse k-mesh by runs of r²SCAN+rVV10."], "by_quantity": ["bulk modulus: HSE06+D3, Hill's mean"], "in_general": "The crystal is relaxed in HSE06, with D3 dispersion if its ground state is in HSE06+D3 or has layers, chains or molecules, and strained slightly along each independent direction, in its magnetic order. Each cell's atoms are relaxed on a coarse k-mesh, and r²SCAN's change of stress on a fine one corrects for that, except in magnetic, correlated or nearly gapless insulators. The moduli are Hill's means at 0 K. The DFT code relaxes the crystal and each strained cell's atoms, and gives the stresses. Our own scripts combine them and fit the constants."}, "notes": ["The DFT code strained the relaxed crystal in HSE06+D3. Its stresses are corrected for a coarse k-mesh by runs of r²SCAN+rVV10."], "structure": {"cell": {"a": 8.324, "b": 4.022, "c": 9.958}, "sites": [["Sb", "4c", 0.1268, 0.25, 0.1235], ["S", "4c", 0.3439, 0.25, 0.4511], ["I", "4c", 0.0074, 0.25, 0.6709]], "relaxed_in": "HSE06+D3", "starting_structure": "a measured one from the Crystallography Open Database"}, "values": {"bulk_modulus_in_HSE06+D3_in_GPa": 26, "shear_modulus_in_HSE06+D3_in_GPa": 16, "Young's_modulus_in_HSE06+D3_in_GPa": 40}, "notes_on_the_results": {"notes": ["Elastic constants in GPa (atoms relaxed under strains of about 1%, x along a and y in the plane of a and b): C₁₁ = 41.8, C₁₂ = 13.7, C₁₃ = 9.8, C₂₂ = 72.3, C₂₃ = 20.8, C₃₃ = 39.7, C₄₄ = 31.2, C₅₅ = 8.0, C₆₆ = 15.1.", "A polycrystal, by Hill's mean: bulk modulus 25.6 GPa, shear modulus 16.4 GPa, Young's modulus 40.5 GPa, Poisson's ratio 0.24.", "Held at the hybrid's lattice and not its own, and with its atoms relaxed, r²SCAN+rVV10 gives a bulk modulus of 35.9 GPa and a shear modulus of 18.8 GPa."]}, "run_times": {"this_calculation": ["r²SCAN+rVV10 relaxation in a fixed cell for the elastic constants, 7 runs (12 atoms, 60 k-points): from 42 s to 96 s (both of those: 6 steps) on 16 vCPUs, summing to 8.1 min.", "HSE06+D3 relaxation in a fixed cell for the elastic constants, 6 runs (12 atoms, 20 k-points): from 2.5 min (3 steps) to 7.3 min (5 steps) on 16 vCPUs (AMD EPYC), summing to 26 min.", "r²SCAN+rVV10 single point for the elastic constants, 12 runs (12 atoms): from 22 s (20 k-points) to 37 s (60 k-points) on 4 vCPUs, summing to 5.8 min.", "Together these used 9.4 vCPU-hours."]}}